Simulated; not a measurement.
{"material": "amorphous Ge₄₆Se₅₄", "nominal_atomic_percent": {"Ge": 46.0, "Se": 54.0}, "how_its_cells_were_made": "A learned potential (a NEP) cooled 6 melts of about 100 atoms (starting temperature 1200 K) at 0.7 K/ps, under 0.3 GPa, and another, PET-MAD, annealed them. VASP, in r²SCAN+rVV10 without spin, then relaxed each glass's atoms and volume at 0 K. The melts were cooled under a load, which was chosen to bring six trial glasses near their measured densities. So fast a quench leaves more disorder than a real glass has, and the composition may really crystallise or unmix.", "cell": "Number 1 of 6. One cell's values scatter about the glass's.", "atoms_in_the_cell": {"Ge": 46, "Se": 54}, "structure": {"method": "A learned potential's quench, last relaxed in r²SCAN+rVV10 by our DFT code.", "cubic_cell_side_angstrom": 13.851, "positions_angstrom": {"Ge": [[11.0, 8.68, 1.47], [4.61, 11.42, 0.98], [0.65, 9.95, 6.39], [12.56, 7.81, 3.16], [5.07, 4.07, 3.73], [10.72, 8.6, 8.21], [3.91, 1.16, 0.77], [12.98, 10.71, 10.15], [9.27, 7.17, 0.52], [8.06, 6.11, 11.35], [2.92, 13.1, 10.29], [9.11, 2.62, 7.64], [8.74, 0.0, 10.07], [0.76, 4.59, 8.12], [5.79, 1.6, 12.49], [1.06, 1.84, 5.84], [2.29, 7.89, 11.69], [11.8, 5.66, 11.54], [1.46, 9.21, 1.34], [6.42, 13.68, 7.5], [12.48, 9.13, 5.28], [3.36, 12.01, 7.17], [4.3, 5.53, 11.67], [2.61, 10.92, 3.87], [4.67, 8.74, 6.81], [8.78, 7.22, 4.46], [11.87, 13.72, 12.13], [12.49, 1.84, 8.81], [8.03, 12.05, 0.58], [5.96, 7.51, 0.02], [12.12, 9.16, 11.94], [12.6, 3.07, 3.16], [6.2, 0.86, 2.29], [5.68, 5.82, 5.37], [1.42, 3.67, 10.95], [6.45, 5.89, 8.49], [8.87, 2.8, 3.97], [0.96, 9.69, 8.87], [13.53, 1.98, 13.63], [7.56, 2.1, 10.62], [9.68, 13.45, 2.59], [8.69, 8.56, 6.75], [2.78, 2.24, 2.74], [12.0, 3.87, 5.88], [5.26, 13.15, 11.36], [10.55, 10.66, 4.78]], "Se": [[9.3, 9.61, 3.01], [5.76, 11.17, 12.75], [9.74, 5.18, 13.1], [11.91, 2.24, 11.87], [0.78, 7.08, 2.21], [7.88, 0.45, 4.19], [8.75, 10.95, 6.3], [11.28, 10.91, 8.52], [2.79, 12.86, 1.05], [13.41, 3.98, 1.01], [7.78, 5.24, 6.34], [4.11, 2.15, 4.81], [8.03, 8.45, 12.73], [9.8, 0.22, 7.99], [6.64, 2.26, 8.35], [12.92, 7.28, 13.08], [9.85, 12.55, 11.79], [3.18, 4.61, 2.39], [6.95, 8.39, 8.4], [3.8, 9.32, 1.96], [12.47, 1.36, 6.28], [10.46, 1.95, 2.14], [0.34, 10.83, 2.56], [1.03, 7.47, 9.7], [12.78, 13.64, 0.49], [0.68, 4.36, 5.58], [11.09, 6.01, 3.57], [12.37, 7.39, 6.95], [4.23, 5.76, 7.2], [6.24, 5.07, 12.94], [5.87, 8.08, 4.67], [0.63, 1.24, 3.33], [1.2, 12.31, 6.21], [6.35, 11.78, 2.51], [3.19, 10.67, 9.23], [12.13, 4.39, 8.48], [2.42, 5.99, 13.1], [5.12, 11.23, 5.91], [13.63, 12.9, 10.71], [1.88, 1.8, 12.7], [6.87, 12.31, 9.64], [11.19, 10.46, 13.72], [2.28, 8.73, 5.2], [6.91, 3.38, 2.32], [7.45, 6.79, 1.96], [9.31, 3.62, 9.99], [10.55, 7.8, 10.52], [11.45, 12.71, 4.12], [3.93, 0.25, 8.12], [4.57, 7.8, 10.88], [1.2, 2.15, 8.88], [3.8, 3.77, 10.24], [7.61, 0.71, 0.19], [1.56, 9.87, 12.83]]}}, "density": {"method": "The volume that VASP's r²SCAN+rVV10 gave after the learned potential's quench.", "known_error": "It was about 4% under the measured density in 32 chalcogenide glasses and films.", "g_per_cm3": 4.75}, "thermal_conductivity": {"method": "Calculated by the harmonic theory of Allen and Feldman, in r²SCAN+rVV10 without spin, by our plane-wave PAW DFT code. That relaxed the cell's atoms again at its volume, to 0.003 eV/Å, and found its force constants by perturbation theory, at 300 eV and Γ. They were interpolated to 4×4×4 wavevectors, with the long-ranged forces of the Born charges. A mode's diffusivity sums its couplings to the others by the heat flux, and we gave that sum's delta function a Gaussian's standard deviation of 0.42 meV, which is four spacings of the lower half of the modes. The modes have Bose–Einstein statistics, and the structure is frozen at every temperature. Anharmonicity, the long free paths of sound waves, any electrons' heat and a film's interfaces are left out.", "known_error": "It usually reads low, and it failed its check on changes. For about 35 chalcogenide glasses and films at room temperature, it gave a median of about 0.75 of the measured value, and 0.6 to 1.15 for eight in ten. Most bulk selenides read about 0.7, as did Ge₂Sb₂Te₅, the best-measured film, while one laboratory's films and two Te-rich glasses mostly read high. It followed the changes among bulk Ge–Ga–Se glasses, but among like tellurides it did worse than assuming none. Other temperatures are unchecked, and many such glasses soften or crystallise below 600 K.", "at_300_k_w_per_m_k": 0.19, "along_x_y_and_z_at_300_k_w_per_m_k": [0.203, 0.151, 0.218], "by_temperature_w_per_m_k": {"100 K": 0.168, "150 K": 0.181, "200 K": 0.186, "250 K": 0.189, "300 K": 0.19, "400 K": 0.192, "500 K": 0.193, "600 K": 0.193}}, "dielectric_response": {"method": "Perturbation theory in r²SCAN+rVV10 by our DFT code, on one shifted k-point, with the ions' part from the harmonic modes at Γ. One soft mode can dominate that part in a cell.", "known_error": "These weren't checked against measurements, and defect levels in a quenched cell's gap can inflate them. In 99 chalcogenide cells the electronic constant was a median 6% above that of a method in VASP, and the static one 9%. In this cell, the program warned that the k-points may be too few for this response.", "electronic_dielectric_constant": 10.1, "static_dielectric_constant": 22.5, "mean_born_charges_e": {"Ge": 2.19, "Se": -1.87}}, "run_times": ["r²SCAN+rVV10 relaxation, perturbation theory with a field and Allen–Feldman sums in our DFT code (100 atoms): 997 s on 16 vCPUs (AMD EPYC)."]}